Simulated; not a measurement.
{"formula": "MgFeW2N4", "space_group": "P2_1/m", "property": "orbital make-up of the electronic states", "method": {"name": "r²SCAN, with Löwdin's projections of the states", "program": "our DFT code", "known_error": "In our tests on 61 crystals, our DFT code and VASP agreed within 0.05 eV on a centre and 1 point on a share nine times in ten, but another choice of orbitals often changes a share by 10 to 60% of itself, and typically moves a centre by 0.1 eV, or by 0.3 for an early metal's d and 0.7 for a metal's p."}, "notes": ["Our DFT code projects the states on free atoms' orbitals, made orthogonal by Löwdin's method, and our own script averages over energy, so counts and shares are approximate.", "A shell's centre is the mean energy of the middle 80% of its filled states, over all its element's atoms, and its marks are the means around their 10% and 90% points. Its count includes its share of the bonds, so a formally empty shell has one too.", "What a shell has below the lowest energy that is counted, as in the 2s bands of N, O and F, is left out, so its count can be short.", "Energies are from the Fermi level, and states are counted down to −12 eV. A shell may have gaps between its marks, so its centre is a mean and needn't be a level. Weight in a distant band can pull a mark far out, and the centre too.", "Densities of states are of both spins, and are converged to about 5%, except beside narrow peaks and in dips. Those at the Fermi level are averaged over about 0.1 eV, so beside a steep edge they take in its tail.", "The rest of the states lies in shells that aren't named, such as most elements' outer s, or in no orbital, as between the atoms. Most metals' empty p shells aren't projected on, so their neighbours' counts and shares take in part of that weight.", "These states are calculated without spin–orbit coupling, which would split W 5d.", "The remaining notes are on the crystal's structure and ground state.", "r²SCAN can give a metal moments that are too large, or that the real one lacks, and can choose the wrong order."], "caution": "The crystal's structure or ground state is in some doubt; see the notes after the results.", "values": {"filled_shells": {"Fe 3d": {"electrons_per_atom": 6.3, "centre_eV": -3.31, "lower_mark_eV": -6.1, "upper_mark_eV": -0.7}, "W 5d": {"electrons_per_atom": 4.0, "centre_eV": -4.41, "lower_mark_eV": -7.8, "upper_mark_eV": -1.4}, "N 2p": {"electrons_per_atom": 4.3, "centre_eV": -5.06, "lower_mark_eV": -7.7, "upper_mark_eV": -2.4}}, "states_at_the_fermi_level_per_eV_per_atom": 0.084, "mean_states_per_eV_per_atom_in_ranges_from_the_fermi_level": {"−1.5 to 0 eV": 0.24, "−0.3 to 0 eV": 0.16, "0 to 0.3 eV": 0.064, "0 to 1.5 eV": 0.15}, "shares_at_the_fermi_level_percent": {"Fe 3d": 58, "W 5d": 21, "N 2p": 17, "the rest": 4}, "states_at_the_fermi_level_per_eV_per_atom_of_its_element": {"Fe 3d": 0.39, "W 5d": 0.071, "N 2p": 0.028}}, "structure": {"cell": {"a": 4.994, "b": 2.889, "c": 10.965, "beta": 90.82}, "sites": [["Mg", "2e", 0.2497, 0.25, 0.0001], ["Fe", "2e", 0.2214, 0.25, 0.5009], ["W", "2e", 0.243, 0.25, 0.7513], ["W", "2e", 0.2587, 0.25, 0.2489], ["N", "2e", 0.5871, 0.25, 0.1284], ["N", "2e", 0.5947, 0.25, 0.3675], ["N", "2e", 0.9059, 0.25, 0.6342], ["N", "2e", 0.9124, 0.25, 0.8716]], "relaxed_in": "r²SCAN", "starting_structure": "a calculated one from the Open Quantum Materials Database"}, "ground_state": {"method": "r²SCAN", "program": "our DFT code", "energy_above_hull_meV_per_atom": 49, "magnetic_order": "ferromagnetic", "kind_of_order_is_decided_in_this_method": false}, "notes_on_the_results": {"notes": ["Within 1.5 eV of the Fermi level the density of states, per eV and atom and averaged over about 0.1 eV, is highest (0.37) at −0.60 eV. It stays above half of that from −1.08 to −0.33 eV. Within 1.5 eV of the Fermi level it is lowest (0.053) at +0.35 eV.", "The remaining notes are on the crystal's structure and ground state.", "The crystal's relaxation began in space group P-3m1 with 8 atoms in the primitive cell, and didn't keep that symmetry.", "The magnetic order is undecided, since an order that lay near or below parallel spins in rougher runs has no final run on this structure.", "Without a U, r²SCAN may turn an insulating nitride with moments into a metal: in our tests HSE06 opened a gap of over 0.3 eV in 12 of 40 such metals."]}, "run_times": {"this_property": ["Our DFT code, r²SCAN single point with density of states (32 atoms, 192 k-points, 966-point k-mesh for the density of states, spin-polarised): 3.7 min on 16 vCPUs (AMD EPYC)."]}}